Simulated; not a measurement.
{"formula": "La4SbP2O", "space_group": "Cmcm", "property": "optical response and colour of a metal", "method": {"name": "r²SCAN+rVV10", "program": "dft", "known_error": "In our tests on 21 metals, its reflectance near 633 nm missed the measured one by 4 percentage points in the median, but by 19 to 28 in copper, TiN and AuAl₂, and in an earlier test by 38 in VN."}, "notes": ["The spectrum is that of independent particles, without local fields or spin–orbit coupling. The free electrons' damping isn't calculated, but taken as 0.1 eV. The transitions between bands are smeared by 0.1 eV, and their lifetimes, which would smooth peaks and dips, are left out.", "A reflectance is a flat surface's at normal incidence, and the colour is that of its mirror reflection in daylight. They and ε are means over polarisations. The film is free-standing and has that mean ε, and the sunlight is AM1.5G. The sphere is far smaller than the wavelength, and a value for a range is a mean over photon energy.", "r²SCAN+rVV10 misplaces the f levels of La, so the transitions from or to them are unreliable.", "The lowest plasmon is taken as the first energy at which ε₁ rises through zero with an ε₂ under 2, or under 5 if that zero is sharp. The strongest peak of energy loss can lie far higher. Over 8 eV ε₁ often grazes zero, so the plasmon can be many eV wide, and another zero could have counted. Its energy hasn't been tested against measurement."], "values": {"unscreened_plasma_energy_of_free_electrons_eV": 2.08, "least_unscreened_plasma_energy_over_polarisations_eV": 0.91, "polarisation_of_plasmon_and_onset": "along a", "lowest_plasmon_eV": 12.27, "interband_onset_eV": null, "reflectance_percent": {"450 nm": 33, "550 nm": 33, "633 nm": 32, "650 nm": 31}, "permittivity_at_633_nm": {"ε1": 10, "ε2": 6.1}, "interband_ε2": {"0.5 eV": 11, "0.75 eV": 6.2, "1 eV": 2.7, "1.25 eV": 3.7, "1.5 eV": 4.0, "2 eV": 6.3, "3 eV": 8.8, "5 eV": 6.0}, "colour_CIELAB": {"L*": 64, "a*": 0, "b*": -1, "C*": 1}, "sunlight_absorbed_by_an_opaque_piece_percent": 68, "daylight_through_a_10_nm_film_percent": 47, "width_of_hyperbolic_range_eV": 0.0, "absorption_of_a_small_sphere_in_water_um2_per_um3": {"400 to 700 nm": 9.3, "700 to 1350 nm": 5.3}, "mean_interband_ε2_from_800_to_2500_nm": 5.1}, "structure": {"cell": {"a": 4.281, "b": 14.099, "c": 14.713}, "sites": [["La", "4a", 0, 0, 0], ["La", "4c", 0, 0.4247, 0.25], ["La", "8f", 0, 0.2639, 0.6223], ["Sb", "4c", 0, 0.1053, 0.25], ["P", "8f", 0, 0.366, 0.0561], ["O", "4c", 0, 0.8377, 0.25]], "relaxed_in": "r²SCAN+rVV10", "starting_structure": "a calculated one from the Alexandria database"}, "ground_state": {"method": "r²SCAN+rVV10", "program": "dft", "energy_above_hull_meV_per_atom": 24, "magnetic_order": "none"}, "notes_on_the_results": {"notes": ["The free electrons' plasma energy is 2.08 eV (2.7 along a, 2.2 along b and 0.9 along c). The plasmon is given for light polarised along a, where the crystal conducts best. That polarisation's ε₁ first rises through zero at 1.01 eV, but with an ε₂ of 3.6 that is too damped to count as a plasmon. With such a loss a zero counts only if its width is under a fifth of its energy, and this one's width is 0.23 eV, which depends on the assumed damping. The lowest zero that is sharp, or has little loss, is the plasmon at 12.27 eV.", "Up to 8 eV, the mean ε₂ of the transitions between bands has local peaks of 10 at 3.6 eV and 7.4 at 6.6 eV. For light polarised along a, the ε₂ of the transitions between bands is already over 1 at 0.3 eV, the lowest energy that is looked at, so no onset is given. A clear window, in which it stays under 1 just above the plasmon, is looked for only where the plasmon lies under 5 eV.", "At 633 nm, depending on the polarisation, it reflects 29% along a, 32% along b and 34% along c, a contrast of 5 points.", "Between 0.5 and 5 eV, a small sphere of it in water absorbs with its most prominent peak at 0.91 eV, where its cross-section for each volume is 11 μm² per μm³ and ε is −2.9 + 5.4i for the polarisation that absorbs most. By 5 eV that cross-section has risen further, to 55. The sphere's plasmon needs ε₁ near −3.5 and a small ε₂.", "From 0.3 eV, the lowest energy that is looked at, to 1.01 eV, ε₁ is negative for one polarisation and positive for another, and that is the widest of several such stretches. But to count as hyperbolic it has to be larger in size than ε₂ in both, and no such range is 0.05 eV wide. Within that stretch it comes nearest at 0.64 eV, where ε is −10 + 15i along a, −9.4 + 11i along b and 7.8 + 5.8i along c."]}, "run_times": {"this_property": ["r²SCAN+rVV10 single point with independent-particle optics (16 atoms, 180 k-points, 294 bands, k·p interpolation between the k-points): 1.8 min on 16 vCPUs (AMD EPYC)."]}}